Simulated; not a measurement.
{"formula": "CeSi2", "space_group": "I4_1/amd", "property": "optical response and colour of a metal", "method": {"name": "r²SCAN", "program": "dft", "known_error": "In our tests on 21 metals, its reflectance near 633 nm missed the measured one by 4 percentage points in the median, but by 19 to 28 in copper, TiN and AuAl₂, and in an earlier test by 38 in VN."}, "notes": ["The spectrum is that of independent particles, without local fields or spin–orbit coupling. The free electrons' damping isn't calculated, but taken as 0.1 eV. The transitions between bands are smeared by 0.1 eV, and their lifetimes, which would smooth peaks and dips, are left out.", "A reflectance is a flat surface's at normal incidence, and the colour is that of its mirror reflection in daylight. They and ε are means over polarisations. The film is free-standing and has that mean ε, and the sunlight is AM1.5G. The sphere is far smaller than the wavelength, and a value for a range is a mean over photon energy. The dip is the lowest clear local minimum from 390 to 750 nm, and its place is only rough.", "These are the figures of the magnetic order that is given, and can change much with that order. The plasma energy and colour can be far off if the moments are false. Correlation, which makes the electrons of a narrow f band heavier, is left out, so the real plasma energies are probably lower. r²SCAN misplaces the f levels of Ce, so the transitions from or to them are unreliable.", "The lowest plasmon is taken as the first energy at which ε₁ rises through zero with an ε₂ under 2, or under 5 if that zero is sharp. The strongest peak of energy loss can lie far higher. Over 8 eV ε₁ often grazes zero, so the plasmon can be many eV wide, and another zero could have counted. Its energy hasn't been tested against measurement.", "The remaining notes are on the crystal's structure and ground state.", "r²SCAN leaves the 4f electron of trivalent Ce at the Fermi level, which can make an insulator a metal. A partly filled 4f shell has several states in r²SCAN, and a calculation can end in one that is up to 0.1 eV per atom above the lowest.", "r²SCAN can give a metal moments that are too large, or that the real one lacks, and can choose the wrong order."], "caution": "The crystal's structure or ground state is in some doubt; see the notes after the results.", "structure": {"origin_choice": 2, "cell": {"a": 4.159, "c": 14.102}, "sites": [["Ce", "4a", 0, 0.75, 0.125], ["Si", "8e", 0, 0.25, 0.2913]], "relaxed_in": "r²SCAN", "starting_structure": "a calculated one from the Materials Project"}, "values": {"unscreened_plasma_energy_of_free_electrons_eV": 4.51, "least_unscreened_plasma_energy_over_polarisations_eV": 4.37, "polarisation_of_plasmon_and_onset": "none, as they are those of the mean ε", "lowest_plasmon_eV": 15.35, "interband_onset_eV": null, "reflectance_percent": {"450 nm": 54, "550 nm": 52, "633 nm": 55, "650 nm": 55}, "permittivity_at_633_nm": {"ε1": -1.8, "ε2": 20}, "dip_in_reflectance": {"wavelength_nm": 510, "reflectance_percent": 51}, "interband_ε2": {"0.5 eV": 69, "0.75 eV": 50, "1 eV": 43, "1.25 eV": 26, "1.5 eV": 19, "2 eV": 19, "3 eV": 15, "5 eV": 10}, "plasmonic_quality_−ε1/ε2_at_633_nm": 0.09, "colour_CIELAB": {"L*": 78, "a*": 3, "b*": -1, "C*": 3}, "sunlight_absorbed_by_an_opaque_piece_percent": 39, "daylight_through_a_10_nm_film_percent": 25, "width_of_hyperbolic_range_eV": 0.0, "absorption_of_a_small_sphere_in_water_um2_per_um3": {"400 to 700 nm": 15, "700 to 1350 nm": 5.5}, "mean_interband_ε2_from_800_to_2500_nm": 39}, "ground_state": {"method": "r²SCAN", "program": "dft", "energy_above_hull_meV_per_atom": 0, "magnetic_order": "ferromagnetic", "kind_of_order_is_decided_in_this_method": false}, "notes_on_the_results": {"notes": ["The free electrons' plasma energy is 4.51 eV (4.4 across c and 4.8 along c). The mean ε₁ first rises through zero at 2.39 eV, but with an ε₂ of 17 that is too damped to count as a plasmon. The lowest zero that is sharp, or has little loss, is the plasmon at 15.35 eV.", "The mean ε₂ of the transitions between bands is already over 1 at 0.3 eV, the lowest energy that is looked at, so no onset is given. A clear window, in which it stays under 1 just above the plasmon, is looked for only where the plasmon lies under 5 eV.", "At 633 nm, depending on the polarisation, it reflects 54% across c and 59% along c, a contrast of 6 points by the unrounded values.", "The absorption of a small sphere of it in water has no strong, clear peak between 0.5 and 5 eV, but rises to 50 μm² per μm³ by 5 eV. The sphere's plasmon needs ε₁ near −3.5 and a small ε₂.", "From 2.18 eV to 2.74 eV, ε₁ is negative for one polarisation and positive for another, and that is the widest of several such stretches. But to count as hyperbolic it has to be larger in size than ε₂ in both, and no such range is 0.05 eV wide. Within that stretch it comes nearest at 2.48 eV, where ε is 2.7 + 17i across c and −4.1 + 17i along c.", "The remaining notes are on the crystal's structure and ground state.", "The magnetic order is undecided, since the lowest states are too close to rank with confidence."]}, "run_times": {"this_property": ["r²SCAN single point with independent-particle optics (6 atoms, 800 k-points, 60 empty bands, spin-polarised): 12 min on 4 vCPUs (AMD EPYC)."]}}